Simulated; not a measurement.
{"material": "MoSeS on HfSe₂", "family": "stacked monolayers of transition-metal dichalcogenides", "design": {"first": "HfSe2", "second": "MoSeS"}, "what": "The band offsets of one monolayer on another. The barrier for an electron is the second sheet's conduction edge less the first's, and for a hole the first's valence edge less the second's. Where a sheet's two faces are of different elements, the one named last faces the other sheet. A polar sheet's free structure may be given either way up. No sheet's stability was tested. Structures are Cartesian, in Å.", "method": "Each free sheet is relaxed in r²SCAN+rVV10 within its structure type, after a rough relaxation in PBEsol. Its band edges against the vacuum are HSE06's, with r²SCAN's shift by spin–orbit coupling. A slightly strained common cell, relaxed in r²SCAN+rVV10, adds the dipole that joining makes. It stands for a twisted or incommensurate stack, on which the spacing and binding depend. The sheets' mixing of states and screening of each other are left out, as are excitons, and an alloy is one ordered cell. All is in VASP, without spin polarisation.", "check_against_measurements": {"summary": "Five measured barriers for electrons, all between dichalcogenides of Mo, W or Pt, were missed by 0.07 eV on average, and the difference between two that share a sheet by 0.13 eV, against 0.29 for predicting no change. Three are differences of excitons' energies that neglect their binding, so are probably too small (Baranowski 2017, Catanzaro 2023, Zhao 2024), one is converted from a valence offset (Li 2021, with Goryca 2019's gaps), and the only one from tunnelling spectra was missed by 0.26 eV (Zhang 2025). No polar sheet, no sheet of Zr, Hf or Pd, and no gap or binding energy was checked.", "properties": {"barrier for electrons": {"bar": "missed, with only five measured junctions and four independent changes, where it asks for six of each (their error in a change was 0.13 eV, against 0.29 for predicting none)", "least_change_taken_as_resolved": "0.3 eV"}}, "failed": {"barrier for holes": "an error in a change of 1.12 eV, against a bar of 0.35 and 1.07 for predicting no change, mostly through three doubtful measurements among nine"}}, "first": {"name": "HfSe2", "formula": "HfSe2", "structure_type": "octahedra, like CdI₂", "edges_against_the_facing_vacuum_eV": {"r2SCAN": {"valence": -5.887, "conduction": -4.928}, "HSE06": {"valence": -6.115, "conduction": -4.794}, "HSE06_with_spin_orbit_shift": {"valence": -5.924, "conduction": -4.792}}, "edges_in_this_cell's_zone": ["Γ", "M"], "gap_eV": 1.132, "least_direct_gap_eV": 2.052, "vacuum_rise_from_far_to_facing_side_eV": -0.0, "before_relaxing": {"symbols": ["Se", "Hf", "Se"], "cell": [[3.861, 0.0, 0.0], [-1.9305, 3.343724, 0.0], [0.0, 0.0, 17.046895]], "positions": [[-0.0, 2.229149, 7.0], [0.0, 0.0, 8.523448], [1.9305, 1.114575, 10.046895]]}, "relaxed": {"symbols": ["Se", "Hf", "Se"], "cell": [[3.752469, 0.0, 0.0], [-1.876235, 3.249734, 0.0], [0.0, 0.0, 17.114778]], "positions": [[-0.0, 2.166489, 7.0], [-0.0, 0.0, 8.557389], [1.876235, 1.083245, 10.114778]]}}, "second": {"name": "MoSeS", "formula": "MoSeS", "structure_type": "trigonal prisms, like MoS₂", "edges_against_the_facing_vacuum_eV": {"r2SCAN": {"valence": -6.197, "conduction": -4.538}, "HSE06": {"valence": -6.444, "conduction": -4.41}, "HSE06_with_spin_orbit_shift": {"valence": -6.354, "conduction": -4.416}}, "edges_in_this_cell's_zone": ["K", "K"], "gap_eV": 1.938, "least_direct_gap_eV": 1.938, "vacuum_rise_from_far_to_facing_side_eV": 0.748, "before_relaxing": {"symbols": ["S", "Mo", "Se"], "cell": [[3.1571, 0.0, 0.0], [-1.57855, 2.734129, 0.0], [0.0, 0.0, 17.374148]], "positions": [[-0.0, 1.822753, 7.0], [0.0, 0.0, 8.576602], [-0.0, 1.822753, 10.374148]]}, "relaxed": {"symbols": ["S", "Mo", "Se"], "cell": [[3.239897, 0.0, 0.0], [-1.619949, 2.805833, 0.0], [0.0, 0.0, 17.215508]], "positions": [[-0.0, 1.870555, 7.0], [-0.0, 0.0, 8.522285], [-0.0, 1.870555, 10.215508]]}}, "alignment": "type I, with both carriers lowest in HfSe₂", "barriers_from_first_into_second_eV": {"electron": 0.389, "hole": 0.417}, "stack": {"principal_strains": [[-0.0015, -0.0015], [0.0015, 0.0015]], "spacing_A": 3.414, "rigid_binding_meV_per_A2": 15.58, "rise_of_second_sheet_by_the_dipole_eV": 0.013, "before_relaxing": {"symbols": ["Se", "Hf", "Se", "Se", "Hf", "Se", "Se", "Hf", "Se", "S", "Mo", "Se", "S", "Mo", "Se", "S", "Mo", "Se", "S", "Mo", "Se"], "cell": [[6.489639, 0.0, 0.0], [-3.244819, 5.620191, 0.0], [0.0, 0.0, 23.669286]], "positions": [[2.163213, 3.746794, 7.0], [1e-06, 3.746794, 8.557389], [1.081607, 1.873396, 10.114778], [2.163213, -0.0, 7.0], [0.0, 0.0, 8.557389], [-2.163212, 3.746793, 10.114778], [-1.081607, 1.873397, 7.0], [3.24482, 1.873397, 8.557389], [4.326426, -1e-06, 10.114778], [0.31, 2.043397, 13.453778], [-1.312409, 2.980096, 14.976063], [0.31, 2.043397, 16.669286], [3.554819, 2.043397, 13.453778], [1.93241, 2.980096, 14.976063], [3.554819, 2.043397, 16.669286], [-1.312409, 4.853492, 13.453778], [0.31, 0.17, 14.976063], [-1.312409, 4.853492, 16.669286], [1.93241, 4.853492, 13.453778], [3.554819, 0.17, 14.976063], [1.93241, 4.853492, 16.669286]]}, "relaxed": {"symbols": ["Se", "Hf", "Se", "Se", "Hf", "Se", "Se", "Hf", "Se", "S", "Mo", "Se", "S", "Mo", "Se", "S", "Mo", "Se", "S", "Mo", "Se"], "cell": [[6.489639, 0.0, 0.0], [-3.244819, 5.620191, 0.0], [0.0, 0.0, 23.747963]], "positions": [[2.163208, 3.747165, 7.00033], [5.5e-05, 3.746948, 8.562695], [1.084841, 1.872568, 10.11822], [2.163162, -0.000723, 7.0], [0.000237, -4.8e-05, 8.563383], [-2.164115, 3.745848, 10.123118], [5.408061, 1.873417, 7.000515], [3.244515, 1.872981, 8.561374], [1.079277, 5.621671, 10.121588], [0.306038, 2.044643, 13.539241], [-1.313451, 2.980904, 15.055681], [0.310059, 2.043335, 16.747963], [3.554367, 2.042583, 13.530703], [1.932341, 2.979383, 15.05569], [3.554945, 2.043363, 16.747317], [-1.310463, 4.856173, 13.53272], [0.310303, 0.169993, 15.05564], [-1.312227, 4.853583, 16.747452], [1.934077, 4.851379, 13.53535], [3.555741, 0.170026, 15.055365], [1.93277, 4.853319, 16.747634]]}}, "run_times": ["r²SCAN+rVV10 relaxation of a free sheet in VASP, on 9×9 k-points (3 atoms): 416 s on 16 vCPUs (AMD EPYC).", "r²SCAN and HSE06 bands of a free sheet in VASP, on 12×12 k-points (3 atoms): 106 s on 16 vCPUs (Intel Xeon).", "r²SCAN bands of a free sheet with spin–orbit coupling in VASP, on 24×24 k-points (3 atoms): 241 s on 16 vCPUs (AMD EPYC).", "r²SCAN+rVV10 relaxation of a free sheet in VASP, on 10×10 k-points (3 atoms): 259 s on 16 vCPUs (AMD EPYC).", "r²SCAN and HSE06 bands of a free sheet in VASP, on 18×18 k-points (3 atoms): 279 s on 16 vCPUs (Intel Xeon).", "r²SCAN bands of a free sheet with spin–orbit coupling in VASP, on 36×36 k-points (3 atoms): 435 s on 16 vCPUs (Intel Xeon).", "r²SCAN+rVV10 search for the stack's spacing in VASP, on 4×4 k-points (21 atoms): 875 s on 16 vCPUs (AMD EPYC).", "r²SCAN+rVV10 relaxation of the stack in VASP, on 4×4 k-points (21 atoms): 496 s on 16 vCPUs (AMD EPYC).", "r²SCAN+rVV10 energy and dipole of the stack in VASP, on 4×4 k-points (21 atoms): 340 s on 16 vCPUs (AMD EPYC).", "r²SCAN+rVV10 energy and dipole of the stack's lower sheet in VASP, on 4×4 k-points (9 atoms): 205 s on 16 vCPUs (AMD EPYC).", "r²SCAN+rVV10 energy and dipole of the stack's upper sheet in VASP, on 4×4 k-points (12 atoms): 215 s on 16 vCPUs (AMD EPYC)."]}